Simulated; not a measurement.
{"material": "amorphous SiO₂/largely crystalline HfO₂ with an oxide layer of 75% Ac and 25% Pm", "family": "dipole layers between amorphous silica and largely crystalline hafnia", "design": {"dopant": "Ac", "codopant": "Pm", "share": 25}, "added_cations_1e14_per_cm2": {"Ac": 5.44, "Pm": 1.81}, "method": "Learned potentials made this structure. NEP89 quenched the two films, and PET-MAD relaxed them, and then, with every mass set to 25 u, melted the middle of the stack at 5000 K, held it at 3200 K for 4.5 ps, cooled it to 1400 K in 9 ps and then to 100 K, and relaxed it. r²SCAN in our DFT code at 500 eV (PAW, Γ point, dipole correction) then relaxed it for up to 12 steps, towards 0.12 eV/Å. Atoms tagged 0 stayed where the potentials put them, and those tagged 2 moved as one body. The undoped stacks' and crystalline oxides' values were calculated beforehand in our DFT code, with the same PAW files. A threshold shift is the vacuum step of a blank, which is the same stack with a layer of HfO₂, less this stack's. The learned potential is poor for open 4f shells, so it melted La in place of Pm, and only the DFT relaxation tells the two apart. There Pm is trivalent, with its 4f electrons held in the core, so their levels are left out of the gap.", "check_against_measurements": "This method missed its check: for six elements, differences between mean shifts were 0.32 V off, where 0.25 was allowed and predicting no change gives 0.44. That supports a large change's direction, and not its size. The other quantities are unchecked. No measured shift was compared for Ac. No measured shift was compared for Pm.", "limits": "There is no silicon channel, gate metal or fixed charge, and the layer was put at the interface by hand. The potentials have no explicit long-range electrostatics. PET-MAD's energies favour large dipoles more than r²SCAN's do, so it probably exaggerates differences between layers. The slab's free faces can set its gap. The melt's height is fixed by an assumed volume for each oxide, which the added thickness mostly repeats.", "note": "This is one small glass. Its step scatters from glass to glass by 0.6 to 1.2 V, depending on the layer, so only the mean of many is a prediction. A state's shares are as our DFT code divides it among the atoms, and another division would give other shares.", "caution": "Some of these results are doubtful; see the notes after them.", "zero_of_the_shifts": "The blank only adds HfO₂ to HfO₂, which should shift nothing, yet its vacuum step lies 0.26 ± 0.05 V from that of the stack with no layer, for an unknown cause. So the zero of these shifts is unsure by about that much, and those from the blank were mostly more negative than the measured ones.", "threshold_shift_of_all_cells_V": {"mean": -0.536, "standard_error": 0.059, "cells": 127, "mean_from_the_stack_with_no_layer": -0.267}, "r2SCAN": {"vacuum_step_hafnia_less_silica_eV": -0.57, "slab_gap_eV": 4.447, "highest_filled_state_shares": {"O": 0.95, "Si": 0.0, "Hf": 0.05, "Ac": 0.0, "Pm": 0.0}, "lowest_empty_state_shares": {"O": 0.56, "Si": 0.06, "Hf": 0.23, "Ac": 0.08, "Pm": 0.07}, "threshold_shift_V": -0.769, "largest_force_left_eV_per_angstrom": 0.2, "dopants": {"Ac": {"effective_coordination_number": 5.19, "oxygen_bond_angstrom": 2.513, "share_of_its_oxygens_on_Si": 0.35, "share_of_its_oxygens_on_Hf": 0.62}, "Pm": {"effective_coordination_number": 4.65, "oxygen_bond_angstrom": 2.366, "share_of_its_oxygens_on_Si": 0.55, "share_of_its_oxygens_on_Hf": 0.55}}, "Si_O_Si_bridges": 43, "oxygens_on_one_Si": 10, "O_O_bonds": 0}, "structure_from_the_learned_potentials": {"cell_angstrom": [10.5, 10.5, 30.0], "elements": "O Si O O O O Si O O O Si O O O Si O O Si O Si O Si O O O Si O Si Si O Si Si O O O O Si O O O O O Si O O O O O Si Si Si Si O O O O O O O O Si O O Si Si Si O O Si O Si O Hf O O O Hf Hf Hf O O O Hf Hf O O O Hf Hf O O Hf O O O O Hf O O Hf Hf Hf O O O O O O Hf O Hf O O O O O Hf O Hf Hf O Hf O Hf O O O O O O Hf O Hf O O O O O Hf Hf O O O O O O O Ac O Ac Ac O O O O Pm O O Pm Ac O O Ac Ac", "tags": "10101111011001011011101010001011110111000010000100101010010000010110110022222221112212211212111112211222112221112121212121212121221122121211121111111111111111111111", "positions_angstrom": [[9.077, 9.85, 14.718], [9.276, 6.598, 8.944], [1.27, 10.217, 10.304], [2.996, 5.014, 5.227], [7.065, 1.752, 11.373], [6.945, 6.598, 12.279], [10.172, 4.251, 12.589], [10.475, 10.479, 12.561], [1.563, 6.036, 6.958], [8.811, 6.372, 10.483], [0.182, 0.644, 11.094], [9.256, 2.443, 7.512], [2.486, 1.594, 8.952], [4.519, 5.364, 12.432], [8.118, 1.306, 7.401], [9.256, 0.615, 10.359], [0.505, 3.607, 13.841], [5.619, 5.34, 8.498], [3.581, 0.637, 11.296], [2.729, 0.321, 9.945], [7.759, 2.058, 13.937], [3.418, 9.474, 7.481], [1.914, 2.517, 15.943], [8.483, 7.932, 8.426], [5.948, 5.655, 14.574], [4.455, 5.193, 5.93], [5.246, 6.572, 5.568], [1.819, 4.564, 6.295], [6.046, 5.388, 12.992], [4.248, 5.209, 7.588], [3.433, 0.479, 12.956], [1.307, 3.567, 10.302], [9.103, 3.209, 12.025], [0.632, 4.652, 11.347], [0.328, 7.123, 8.891], [3.148, 6.868, 11.097], [9.892, 9.23, 13.467], [2.863, 4.154, 10.425], [0.644, 3.569, 8.799], [4.739, 2.2, 7.644], [10.146, 8.079, 6.517], [4.772, 8.794, 6.906], [8.584, 6.748, 12.041], [6.522, 4.073, 7.979], [7.016, 1.912, 6.367], [3.622, 9.763, 9.084], [6.17, 6.789, 8.026], [6.868, 9.805, 10.651], [5.922, 2.996, 6.888], [5.887, 7.631, 6.653], [7.62, 0.681, 10.29], [8.675, 8.676, 7.0], [3.102, 9.38, 13.097], [8.685, 10.321, 7.049], [0.927, 2.13, 11.04], [0.257, 4.085, 6.192], [2.465, 3.141, 6.816], [9.422, 5.67, 12.967], [2.119, 8.528, 7.334], [7.323, 1.287, 8.815], [10.026, 3.853, 7.645], [3.101, 0.407, 6.748], [5.366, 3.873, 5.628], [3.817, 5.418, 10.915], [0.922, 7.451, 7.397], [7.639, 2.719, 12.518], [4.894, 0.681, 13.578], [9.201, 5.213, 8.045], [1.963, 2.982, 14.358], [5.197, 5.364, 10.035], [3.167, 1.871, 7.496], [7.318, 8.254, 6.163], [9.606, 2.303, 23.243], [8.251, 9.307, 24.704], [3.0, 5.803, 24.714], [8.25, 5.802, 24.705], [9.618, 5.802, 23.236], [6.949, 4.05, 24.342], [9.618, 9.304, 23.235], [4.108, 4.212, 18.802], [5.449, 2.282, 16.551], [9.442, 9.367, 21.118], [1.704, 7.552, 24.343], [6.955, 7.553, 24.335], [4.012, 7.134, 18.927], [8.192, 0.567, 22.753], [5.801, 2.305, 24.771], [2.836, 7.511, 17.338], [8.073, 7.554, 20.639], [2.942, 4.045, 22.762], [8.221, 10.334, 18.594], [1.696, 0.555, 24.35], [6.606, 7.473, 19.224], [4.045, 9.267, 21.131], [7.055, 5.721, 20.809], [6.675, 9.603, 20.583], [6.518, 9.176, 18.282], [0.548, 2.303, 24.773], [5.471, 4.051, 22.958], [6.742, 2.234, 18.109], [3.013, 3.936, 20.489], [4.366, 5.803, 23.241], [0.222, 4.05, 22.96], [5.81, 5.808, 24.763], [0.583, 0.603, 18.13], [9.734, 4.579, 19.06], [2.954, 7.555, 22.759], [5.47, 0.557, 22.959], [4.354, 2.304, 23.25], [1.587, 2.796, 19.766], [4.947, 0.538, 20.432], [4.334, 5.747, 21.071], [5.811, 9.302, 24.765], [1.92, 9.114, 16.727], [5.481, 7.555, 22.947], [9.314, 2.24, 20.981], [6.949, 0.556, 24.342], [3.636, 6.838, 15.623], [4.365, 9.305, 23.243], [5.753, 7.442, 15.729], [2.992, 2.306, 24.731], [3.082, 7.439, 20.664], [8.193, 4.044, 22.754], [8.384, 4.2, 20.535], [0.559, 5.806, 24.767], [7.335, 8.552, 16.561], [3.0, 9.306, 24.715], [4.178, 2.297, 21.139], [0.222, 0.557, 22.96], [2.941, 0.567, 22.764], [5.591, 5.647, 19.266], [5.857, 8.53, 14.051], [1.697, 4.05, 24.35], [8.242, 2.305, 24.722], [1.551, 8.182, 19.599], [0.233, 7.554, 22.95], [8.384, 2.089, 17.132], [8.206, 7.555, 22.749], [8.206, 0.453, 20.593], [0.319, 6.311, 19.359], [3.282, 0.486, 19.288], [0.558, 9.3, 24.766], [9.503, 5.962, 21.116], [6.709, 1.771, 20.216], [1.291, 6.242, 17.565], [4.784, 8.857, 16.967], [6.7, 4.017, 12.569], [1.306, 0.383, 20.429], [5.561, 0.466, 18.394], [9.955, 9.228, 17.079], [6.807, 0.329, 14.95], [1.837, 5.693, 20.537], [9.319, 7.621, 19.014], [2.967, 4.226, 14.299], [5.719, 5.926, 17.199], [4.408, 4.332, 16.149], [0.503, 8.249, 14.086], [6.996, 4.041, 18.963], [5.333, 8.765, 11.79], [2.381, 7.092, 13.478], [2.396, 1.599, 13.56], [8.96, 8.261, 12.469], [0.112, 2.864, 17.645], [3.291, 0.54, 17.001]]}, "structure_after_r2SCAN": {"cell_angstrom": [10.5, 10.5, 30.0], "elements": "O Si O O O O Si O O O Si O O O Si O O Si O Si O Si O O O Si O Si Si O Si Si O O O O Si O O O O O Si O O O O O Si Si Si Si O O O O O O O O Si O O Si Si Si O O Si O Si O Hf O O O Hf Hf Hf O O O Hf Hf O O O Hf Hf O O Hf O O O O Hf O O Hf Hf Hf O O O O O O Hf O Hf O O O O O Hf O Hf Hf O Hf O Hf O O O O O O Hf O Hf O O O O O Hf Hf O O O O O O O Ac O Ac Ac O O O O Pm O O Pm Ac O O Ac Ac", "tags": "10101111011001011011101010001011110111000010000100101010010000010110110022222221112212211212111112211222112221112121212121212121221122121211121111111111111111111111", "positions_angstrom": [[8.781, 9.842, 14.502], [9.276, 6.598, 8.944], [1.248, 10.182, 10.234], [2.996, 5.014, 5.227], [7.031, 1.419, 11.458], [6.813, 6.329, 12.154], [9.907, 4.178, 12.466], [10.323, 10.36, 12.437], [1.563, 6.036, 6.958], [8.767, 6.31, 10.437], [0.059, 0.524, 10.984], [9.256, 2.443, 7.512], [2.486, 1.594, 8.952], [4.29, 5.38, 12.32], [8.118, 1.306, 7.401], [9.155, 0.356, 10.226], [0.065, 3.346, 13.703], [5.619, 5.34, 8.498], [3.541, 0.672, 11.277], [2.702, 0.32, 9.934], [7.713, 2.246, 13.873], [3.418, 9.474, 7.481], [1.672, 2.552, 15.713], [8.483, 7.932, 8.426], [5.739, 5.38, 14.432], [4.455, 5.193, 5.93], [5.246, 6.572, 5.568], [1.819, 4.564, 6.295], [5.82, 5.193, 12.847], [4.248, 5.209, 7.588], [3.155, 0.35, 12.888], [1.221, 3.503, 10.312], [8.767, 3.349, 11.71], [0.545, 4.579, 11.366], [0.328, 7.123, 8.891], [3.156, 6.87, 10.737], [9.641, 9.159, 13.33], [2.769, 4.096, 10.37], [0.644, 3.569, 8.799], [4.739, 2.2, 7.644], [10.146, 8.079, 6.517], [4.772, 8.794, 6.906], [8.399, 6.657, 11.979], [6.522, 4.073, 7.979], [7.016, 1.912, 6.367], [3.622, 9.763, 9.084], [6.17, 6.789, 8.026], [6.634, 9.637, 10.41], [5.922, 2.996, 6.888], [5.887, 7.631, 6.653], [7.502, 0.467, 10.224], [8.675, 8.676, 7.0], [2.835, 9.258, 12.735], [8.685, 10.321, 7.049], [0.721, 2.06, 10.95], [0.257, 4.085, 6.192], [2.465, 3.141, 6.816], [9.309, 5.641, 12.918], [2.119, 8.528, 7.334], [7.323, 1.287, 8.815], [10.026, 3.853, 7.645], [3.101, 0.407, 6.748], [5.366, 3.873, 5.628], [3.735, 5.369, 10.773], [0.922, 7.451, 7.397], [7.444, 2.671, 12.38], [4.401, 0.551, 13.854], [9.201, 5.213, 8.045], [1.611, 2.866, 14.107], [5.179, 5.256, 10.011], [3.167, 1.871, 7.496], [7.318, 8.254, 6.163], [9.102, 2.07, 22.856], [7.747, 9.074, 24.316], [2.496, 5.57, 24.326], [7.746, 5.57, 24.318], [9.114, 5.569, 22.849], [6.445, 3.818, 23.955], [9.114, 9.071, 22.847], [3.809, 3.965, 18.441], [4.886, 2.329, 16.156], [8.885, 9.122, 20.748], [1.2, 7.32, 23.956], [6.451, 7.321, 23.947], [3.62, 7.055, 18.654], [7.688, 0.334, 22.366], [5.297, 2.072, 24.384], [2.584, 7.355, 16.953], [7.763, 7.29, 20.222], [2.438, 3.813, 22.375], [7.865, 9.948, 18.302], [1.192, 0.322, 23.963], [6.262, 7.313, 18.867], [3.513, 9.084, 20.77], [6.633, 5.527, 20.48], [6.078, 9.526, 20.141], [6.102, 9.015, 17.906], [0.044, 2.07, 24.386], [4.967, 3.818, 22.571], [6.04, 2.274, 17.789], [2.595, 3.716, 20.073], [3.862, 5.571, 22.854], [-0.282, 3.818, 22.573], [5.306, 5.576, 24.376], [0.076, 0.426, 17.677], [9.337, 4.275, 18.652], [2.45, 7.322, 22.372], [4.966, 0.324, 22.571], [3.85, 2.072, 22.863], [1.188, 2.649, 19.265], [4.434, 0.322, 20.006], [3.876, 5.536, 20.699], [5.307, 9.069, 24.377], [1.603, 8.906, 16.432], [4.977, 7.322, 22.56], [8.857, 2.001, 20.59], [6.445, 0.323, 23.955], [3.243, 6.667, 15.17], [3.861, 9.072, 22.855], [5.393, 7.286, 15.345], [2.488, 2.073, 24.344], [2.56, 7.263, 20.3], [7.689, 3.811, 22.367], [7.947, 3.979, 20.129], [0.055, 5.574, 24.38], [6.94, 8.364, 16.171], [2.496, 9.073, 24.328], [3.672, 2.065, 20.759], [-0.282, 0.325, 22.572], [2.437, 0.334, 22.377], [5.164, 5.544, 18.965], [5.411, 8.221, 13.596], [1.193, 3.818, 23.962], [7.738, 2.072, 24.335], [1.02, 7.956, 19.288], [-0.271, 7.321, 22.563], [7.647, 1.814, 16.854], [7.702, 7.323, 22.362], [7.689, 0.259, 20.188], [-0.036, 5.975, 18.907], [2.852, 0.242, 18.831], [0.054, 9.068, 24.379], [9.092, 5.692, 20.722], [6.24, 1.674, 19.816], [1.028, 6.032, 17.179], [4.391, 8.645, 16.595], [6.257, 3.756, 12.319], [0.839, 0.265, 19.987], [5.16, 0.346, 17.926], [9.635, 8.868, 16.757], [6.625, 0.465, 14.836], [1.419, 5.452, 20.155], [8.939, 7.24, 18.579], [2.535, 4.148, 13.874], [5.088, 5.855, 16.892], [3.826, 4.281, 15.858], [0.204, 8.166, 14.0], [6.626, 4.025, 18.547], [4.938, 8.613, 11.488], [1.996, 6.913, 13.136], [2.008, 1.43, 13.379], [8.709, 8.195, 12.334], [-0.469, 2.598, 17.104], [2.966, 0.405, 16.478]]}, "notes_on_the_results": {"known_limit": "Where our DFT code holds a lanthanide's 4f shell in the core, it uses pslibrary's PAW files with an added f projector. That projector was set by agreement with VASP, so a repeat in VASP isn't wholly independent. "}, "run_times": ["melt and quench of 2 cells with the learned potential PET-MAD, 64 runs (164 atoms): 2,032 to 6,404 s each on 4 vCPUs (AMD EPYC, Intel Xeon).", "r²SCAN relaxation in our DFT code, 127 runs (164 atoms): 385 to 2,608 s each on 16 vCPUs (AMD EPYC, Intel Xeon).", "HSE06 single point in our DFT code, 4 runs (164 atoms): 927 to 1,540 s each on 16 vCPUs (AMD EPYC)."]}